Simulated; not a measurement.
{"property": "capture of carriers at a defect's level", "host": "α-Al₂O₃", "formula": "Al2O3", "space_group": "R-3c", "defect": "P on a site of O", "symbol": "P_O", "level": "(+3/+2)", "method": "Every value is calculated by DFT, and not measured, in our plane-wave PAW DFT code. Each is under its method's name: the screened hybrid HSE06; DD-r²SCAN, which is r²SCAN with a share of 1/ε∞ = 0.322 of unscreened exact exchange; the middle-range hybrid HISS; or plain r²SCAN, whose gap is too narrow. The cell has 190 sites, on r²SCAN's lattice, with one mean-value k-point and smooth cutoffs centred on 510 eV (HSE06 and HISS) and 540 eV (DD-r²SCAN and r²SCAN). Each charge's start came from a search of many sites, shapes and spins in r²SCAN and HSE06. HSE06 relaxed those starts. To find two states that a downhill path joins, one charge's structure is then given the other charge and relaxed. Each method relaxed both states at those spins, and followed each along the line through the minima, with closed shells kept unpolarised. Lower electronic states were searched for at both minima's structures, and not at the other points. The points take a looser SCF tolerance than the default, which moved a test's energy by under 0.2 meV. Where the carrier leaves its orbital on the defect, the difference of the two curves is extended as a straight line. Levels have Kumagai and Oba's correction (Phys. Rev. B 89, 195205), and count from that method's own band edges. The ions beyond the cell are added, as a second vibration that a point charge displaces, to the relaxation energies, Huang–Rhys factors, light, barriers and cross-sections. Cross-sections follow Alkauskas, Yan and Van de Walle (Phys. Rev. B 90, 075202), on each method's anharmonic curves. All take HSE06's electron–phonon coupling with the bands within 26 meV of the edge, uncorrected for the cell's charge, and a point charge's Sommerfeld factor at HSE06's harmonic mean mass. That analysis is by our own code. There is no spin–orbit coupling, dispersion term, vibrational entropy or narrowing of the gap by vibrations.", "lab_check": {"result": "This kind missed most of the marks that were set before it was compared with measurements. Only its levels passed. The figures are HSE06's, mostly for Si, Ge and GaN, and no gate oxide or silicon nitride was checked.", "levels": "Passed in HSE06 and DD-r²SCAN, and missed in the other two. 55 of 57 were found, and missed by 0.13 eV on average (10% of the gap), and by up to 0.67. DD-r²SCAN's missed by 0.13, HISS's by 0.18 and r²SCAN's by 0.28. Differences within a host missed by 0.14 eV, which is 90% of their mean size, though those over 0.2 eV had the right sign in 93% of pairs. The only three in oxides (Ga₂O₃ and ZnO) were all about 0.4 eV too shallow (34 to 71% of their depth). HSE06's gaps of GaN and AlN are 8% too narrow, and the other hybrids' 5 to 16% too wide. Oxides' gaps may be further off.", "relaxation_energies": "Missed. 20 were too large by 0.17 eV on average (53% of the measured mean), as an offset and not a factor, and the other hybrids' were larger still. In GaN about 0.07 eV of that comes from how the measured ones are defined. Changes within a host were good to 28%, and those over 0.1 eV had the right sign in 96% of pairs. Ten phonon energies were 37% too low, largely as they leave out the ions beyond the cell.", "light": "Missed. All 16 energies were too low, by 0.45 eV on average (17%; DD-r²SCAN's missed by 12% and HISS's by 11%) and by up to 1.3 in ZnO, though changes over 0.2 eV within a host all had the right sign. Ten widths in GaN were within 11% on average, but their order was unreliable.", "cross_sections": "Missed badly. 30 of 44 got a value. The 16 that release under three times their relaxation energy were off by a median factor of 10, and by up to 10⁵. The other 14 were off by a median factor of about 6,000, and by up to 10¹⁰ or more, nearly all too low, as were all 7 at attractive centres.", "barriers": "Missed. The cross-sections' own had a value for only 11, which missed by 0.02 eV on average, or as much as their size. Of the 16 classical barriers on the curves, 8 were under 0.1 eV, and the rest were 0.12 to 2.3 eV. So a high barrier or a small cross-section here doesn't show that the real capture is slow."}, "known_error": "A random sample, of 69 levels of 25 defects, was repeated in HSE06 in a cell about twice as large, at one k-point. In gaps over 2 eV the levels moved by 0.3% of the gap on average, the relaxation energies by 1.5% of their mean and the barriers by 5% of theirs. In narrower gaps those were 1.3%, 7% and 27%, the last mostly in a few cases. Cross-sections typically moved under twofold, but at worst by over 10⁵ (in Ge). By the later, fuller set of those repeats, about one in nine distances between the minima, and one in seven Huang–Rhys factors, moved by 10% or more. Searching 26 crossings in all coordinates changed their barriers by about 20% of their mean, and lowered 5 by over 0.1 eV. In a small cell, VASP's HSE06 repeated 172 sums of the two relaxation energies to 0.3% of their mean in the wider gaps, and to 0.5% in the narrower. In one more it ended in another electronic state, and was 55% higher. A barrier that rests on an extended curve is rough. Searching 47 defects again, with three times the random moves, found a state that was over 0.1 eV lower at 5 of their 154 stable charges (3%), all in oxides.", "definitions": "Q is the mass-weighted distance along the straight line from the higher charge's minimum (x = 0) to the lower's (x = 1). A charge's relaxation energy is its energy at the other's structure above its own minimum. Its phonon energy is from the cell's curvature along Q about that minimum, and its Huang–Rhys factor counts the phonons in its relaxation. A barrier on the curves is the least classical energy at which the two states meet, with the carrier at its band's edge. Tunnelling or a crossing off the line can make a real activation energy far lower, and a repulsive centre's field adds to it. Marcus's is (released − λ)²/4λ, for the mean relaxation energy λ, where the two are within twofold. A capture is inverted if it releases more than the final charge's relaxation energy. Light's energies are vertical ones, between the level and that band's edge. They're given where they lie in the gap and both charges keep the carrier on the defect, and don't show that it glows. A width is at half height, for a Gaussian. It takes one vibration along the line for all those in the cell, and so is narrower than they would give wherever soft and stiff ones both take part. A cross-section is for direct capture by many phonons alone, into one final structure, and is the coefficient over √(3kT/m), with the density-of-states mass. It leaves out capture through excited or hydrogen-like states, other vibrations, Auger capture and light, so a real one can be far larger. The carrier is taken to be in its band, though many oxides trap holes by themselves. A host's atom between the sites, with an empty site beside it, has sometimes just swung aside by about 1 Å, with its bonds whole. A small v is a vacancy.", "notes_with_values_in_HSE06_unless_they_name_another_method": ["Some of these results are doubtful; see the notes after them."], "band_gap_eV": {"HSE06": 8.11, "DD-r²SCAN": 10.15, "HISS": 9.45, "r²SCAN": 7.15}, "level_above_valence_band_eV": {"HSE06": 4.64, "DD-r²SCAN": 5.71, "HISS": 5.37, "r²SCAN": 3.73}, "distance_between_the_minima_u½Å": {"HSE06": 4.02, "DD-r²SCAN": 4.05, "HISS": 4.05, "r²SCAN": 4.0}, "longest_move_of_an_atom_Å": {"HSE06": 0.59, "DD-r²SCAN": 0.61, "HISS": 0.61, "r²SCAN": 0.6}, "part_of_each_relaxation_energy_from_ions_beyond_the_cell_eV": 0.39, "states": [{"charge": 3, "net_spin_μB": 0, "structure_in_HSE06": "One Al lies between the sites, with 6 O at 1.79 to 2.08 Å. One P lies between the sites, with 2 O at 1.64 to 1.65 Å and 1 Al at 2.24 Å. One Al lies between the sites, with 4 O at 1.79 to 2.33 Å and 1 P at 2.24 Å. A 6-fold site of Al is empty, 1.51 Å from the Al, 1.54 Å from the P and 3.76 Å from the Al. A 6-fold site of Al is empty, 4.16 Å from the Al, 1.15 Å from the P and 1.11 Å from the Al. A 4-fold site of O is empty, 3.19 Å from the Al, 1.24 Å from the P and 2.80 Å from the Al.", "relaxation_energy_eV": {"HSE06": 1.53, "DD-r²SCAN": 1.56, "HISS": 1.58, "r²SCAN": 1.49}, "phonon_energy_meV": {"HSE06": 38, "DD-r²SCAN": 39, "HISS": 39, "r²SCAN": 38}, "Huang_Rhys_factor": {"HSE06": 34.0, "DD-r²SCAN": 34.0, "HISS": 34.0, "r²SCAN": 33.0}}, {"charge": 2, "net_spin_μB": 1, "structure_in_HSE06": "One P lies between the sites, with 2 O at 1.72 Å and 2 Al at 2.25 Å. A 4-fold site of O is empty, 1.29 Å from the P. Of the host's other atoms, these have drawn apart: O–Al from 1.97 to 2.78 Å, O–Al from 1.97 to 2.80 Å, Al–O from 1.97 to 2.80 Å and O–Al from 1.97 to 2.79 Å.", "relaxation_energy_eV": {"HSE06": 1.96, "DD-r²SCAN": 2.05, "HISS": 2.06, "r²SCAN": 1.95}, "phonon_energy_meV": {"HSE06": 50, "DD-r²SCAN": 51, "HISS": 51, "r²SCAN": 50}, "Huang_Rhys_factor": {"HSE06": 35.0, "DD-r²SCAN": 36.0, "HISS": 36.0, "r²SCAN": 35.0}}], "electron_capture": {"reaction": "P_O(+3) + e⁻ → P_O(+2)", "centre": "attractive", "energy_released_eV": {"HSE06": 3.47, "DD-r²SCAN": 4.44, "HISS": 4.07, "r²SCAN": 3.42}, "barrier_rests_on_an_extended_curve_in": "DD-r²SCAN", "Marcus's_barrier_eV": {"HSE06": 0.43, "DD-r²SCAN": 0.96, "HISS": 0.7, "r²SCAN": 0.42}, "emitted_light_eV": {"HSE06": 1.51, "DD-r²SCAN": 2.39, "HISS": 2.02, "r²SCAN": 1.48}, "its_width_at_0_K_eV": {"HSE06": 0.54, "DD-r²SCAN": 0.56, "HISS": 0.56, "r²SCAN": 0.55}, "absorbed_light_that_frees_the_carrier_eV": {"HSE06": 5.0, "DD-r²SCAN": 6.0, "HISS": 5.66, "r²SCAN": 4.92}, "doubts_on_the_cross_section": "With the coupling at P_O(+3) instead, HSE06 gives 1.5e-20 cm². An attractive centre often captures much faster through its hydrogen-like states.", "direct_multiphonon_cross_section_at_300_K_cm²": {"HSE06": 2.3e-18, "DD-r²SCAN": 1.9e-23, "HISS": 1.6e-21, "r²SCAN": 3.8e-18}, "its_range_among_the_hybrids_in_decades": 5.1, "in_HSE06": {"coupling_eV_per_u½Å": 0.041, "coupling_taken_at": "P_O(+2)", "Sommerfeld_factor_at_300_K": 30.0, "coefficient_at_300_K_cm³_per_s": 4.4e-11, "cross_section_cm²": {"150 K": 3.2e-18, "450 K": 3.1e-18}, "its_activation_energy_near_300_K_eV": 0.0}}, "hole_capture": {"reaction": "P_O(+2) + h⁺ → P_O(+3)", "centre": "repulsive", "energy_released_eV": {"HSE06": 4.64, "DD-r²SCAN": 5.71, "HISS": 5.37, "r²SCAN": 3.73}, "barrier_on_the_curves_eV": {"HSE06": "over 2.5", "DD-r²SCAN": "over 2.5", "HISS": "over 2.5"}, "Marcus's_barrier_eV": {"HSE06": 1.2, "DD-r²SCAN": 2.1, "HISS": 1.73, "r²SCAN": 0.59}, "emitted_light_eV": {"HSE06": 3.11, "DD-r²SCAN": 4.15, "HISS": 3.79, "r²SCAN": 2.23}, "its_width_at_0_K_eV": {"HSE06": 0.57, "DD-r²SCAN": 0.57, "HISS": 0.57, "r²SCAN": 0.56}, "absorbed_light_that_frees_the_carrier_eV": {"HSE06": 6.6, "DD-r²SCAN": 7.76, "HISS": 7.43, "r²SCAN": 5.67}, "doubts_on_the_cross_section": "In HSE06 the capture releases over three times its relaxation energy, where one vibration gives far too little, and other routes usually take over. A point charge overstates the repulsion of so heavy or weakly screened a carrier.", "direct_multiphonon_cross_section_at_300_K_cm²": {"HSE06": "under 1e-24", "DD-r²SCAN": "under 1e-24", "HISS": "under 1e-24", "r²SCAN": "under 1e-24"}, "in_HSE06": {"coupling_eV_per_u½Å": 0.0051, "coupling_taken_at": "P_O(+3)", "Sommerfeld_factor_at_300_K": 5.9e-06}}, "agreement_between_methods": {"the_level_lies": {"in the gap's upper half": "HSE06, DD-r²SCAN, HISS and r²SCAN"}, "the_lower_barrier_on_the_curves_is": {"the electron's": "HSE06, DD-r²SCAN, HISS and r²SCAN"}, "the_electron's_capture_is": {"inverted": "HSE06, DD-r²SCAN, HISS and r²SCAN"}, "the_hole's_capture_is": {"inverted": "HSE06, DD-r²SCAN, HISS and r²SCAN"}, "range_of_λ_among_the_hybrids_as_percent_of_its_mean": 4}, "atoms_in_HSE06": {"orbital_that_takes_the_carrier": "By Löwdin's projections at x = 0.4 and one k-point, which can make like atoms differ, it has 21% on P1 (mostly p), 21% on Al4 (mostly p), 10% on Al3 (mostly p), 8% on Al2 (mostly p), 8% on O1 (mostly p) and 6% on O2 (mostly p), and 1% on the half of the atoms that is furthest from the defect.", "bonds_and_near_distances_that_change_most_Å_from_+3_to_+2": ["Al2–P1 3.044 → 2.248", "Al2–O10 2.072 → 2.651", "Al2–O11 2.082 → 2.643", "Al2–O9 2.070 → 2.567", "O12–Al1 2.329 → 2.557", "O10–Al5 2.173 → 2.033"], "columns": "atom | place at x = 0, in Å from the defect's middle | move to x = 1, in Å | moments at x = 0 and 1, in μB | Bader charges likewise", "nearest_atoms": ["P1 | 0.06 0.02 0.23 | 0.07 -0.02 -0.20 | 0.00 0.24 | 0.77 0.09", "Al1 | 0.22 -0.02 2.47 | 0.02 0.01 -0.18 | 0.00 0.06 | 2.54 2.53", "Al2 | 0.29 0.00 -2.80 | -0.05 0.01 0.59 | 0.00 0.06 | 2.58 2.53", "O1 | 1.00 1.34 -0.03 | 0.10 0.07 0.07 | 0.00 0.09 | -1.64 -1.62", "O2 | 1.05 -1.26 -0.07 | 0.05 -0.16 0.09 | 0.00 0.09 | -1.64 -1.62", "O3 | -0.49 1.61 2.32 | 0.01 -0.02 -0.01 | 0.00 0.01 | -1.73 -1.73", "O4 | -0.70 -1.54 2.32 | 0.02 0.04 0.00 | 0.00 0.01 | -1.73 -1.74", "O5 | 2.01 -0.10 2.29 | 0.00 -0.01 0.00 | 0.00 0.01 | -1.72 -1.73", "O6 | 1.98 0.10 -2.20 | 0.02 0.01 -0.02 | 0.00 0.01 | -1.72 -1.73", "O7 | -0.47 -1.52 -2.21 | -0.01 -0.08 -0.04 | 0.00 0.01 | -1.73 -1.73", "O8 | -0.63 1.43 -2.23 | -0.05 0.06 -0.03 | 0.00 0.00 | -1.73 -1.74", "Al3 | -2.06 1.41 -0.91 | -0.07 0.03 0.02 | 0.00 0.12 | 2.55 2.50", "O9 | -1.23 -0.07 -4.21 | -0.08 -0.03 -0.05 | 0.00 0.00 | -1.74 -1.73", "O10 | 1.12 -1.28 -4.20 | 0.07 -0.07 -0.07 | 0.00 0.00 | -1.73 -1.73", "O11 | 1.00 1.36 -4.21 | 0.02 0.10 -0.07 | 0.00 0.00 | -1.73 -1.73", "O12 | -1.26 0.08 4.26 | -0.04 0.01 0.06 | 0.00 0.00 | -1.73 -1.73", "Al5 | 2.74 -1.37 -5.65 | -0.04 0.00 0.01 | 0.00 0.00 | 2.59 2.59"]}, "curves_in_HSE06": {"columns": "x | Q in u½Å | the cell's energy in eV above its own minimum, of P_O(+3) | of P_O(+2). Brackets mark a point that the curve leaves out, as one charge's electrons are changing their state there or before it, and a dash one that wasn't obtained.", "points": ["-0.74 | -2.97 | 2.639 | (4.899)", "-0.58 | -2.31 | 1.435 | (3.579)", "-0.41 | -1.63 | 0.631 | 2.640", "-0.26 | -1.06 | 0.238 | 2.120", "0.00 | 0.00 | 0.000 | 1.561", "0.20 | 0.80 | 0.090 | 1.180", "0.40 | 1.61 | 0.290 | 0.797", "0.60 | 2.41 | 0.521 | 0.442", "0.80 | 3.21 | 0.773 | 0.142", "1.00 | 4.02 | 1.138 | 0.000", "1.21 | 4.87 | 1.889 | 0.271", "1.31 | 5.25 | 2.444 | 0.630", "1.43 | 5.75 | 3.508 | 1.444", "1.55 | 6.21 | 4.943 | 2.653"]}, "host_crystal": {"primitive_cell_Å": ["-4.7596 0.0000 0.0000", "2.3798 -4.1219 0.0000", "-2.3798 1.3740 4.3321"], "supercell_matrix": [[-2, -3, -1], [0, 2, -1], [3, 0, -1]], "nearest_image_Å": 12.7, "means_over_directions_in_r²SCAN": {"optical_permittivity": 3.1, "static_permittivity": 10.1, "mean_longitudinal_optical_phonon_meV": 108}, "masses_of_one_band_and_valley_in_HSE06": {"electron": {"density_of_states": 0.38, "harmonic_mean": 0.38}, "hole": {"density_of_states": 2.1, "harmonic_mean": 0.9}}}, "notes_on_the_results": {"notes_with_values_in_HSE06_unless_they_name_another_method": ["In P_O(+3), P has left its site.", "This P_O(+2) lies 0.44 eV above the lowest that was found at that charge, and so is metastable. The level between the two charges' lowest states is at 4.21 eV from the valence band's edge.", "In P_O(+2), P has left its site.", "P_O(+2) is never the lowest charge (a negative U), by at least 0.73 eV: +3 and +1 are equal at 3.47 eV from the valence band's edge.", "In HSE06 the bound on the hole's barrier holds only on this straight line. Two parabolas with the mean relaxation energy would cross at under half that height, so a bent path may be far lower.", "In DD-r²SCAN and HISS an atom moves by over 0.6 Å, so one straight vibration describes the change only roughly."]}, "run_times": ["HSE06 relaxation and search for lower electronic states in our DFT code, 4 runs (190 atoms): 18 to 27 s each on one H100.", "HSE06 in our DFT code: both charges' relaxations, the points of both curves, and the searches for lower electronic states (190 atoms): 149 s on one H100.", "HSE06 relaxation of the perfect supercell, and band edges in the primitive cell, in our DFT code (190 atoms): 22 s on one H200.", "HSE06 electron–phonon couplings with the band edges in our DFT code (190 atoms): 107 s on one H100.", "DD-r²SCAN in our DFT code: both charges' relaxations, the points of both curves, and the searches for lower electronic states (190 atoms): 205 s on one H100.", "DD-r²SCAN relaxation of the perfect supercell, and band edges in the primitive cell, in our DFT code (190 atoms): 14 s on one H200.", "HISS in our DFT code: both charges' relaxations, the points of both curves, and the searches for lower electronic states (190 atoms): 199 s on one H100.", "HISS relaxation of the perfect supercell, and band edges in the primitive cell, in our DFT code (190 atoms): 28 s on one H200.", "r²SCAN in our DFT code: both charges' relaxations, the points of both curves, and the searches for lower electronic states (190 atoms): 966 s on 32 vCPUs (Intel Xeon).", "r²SCAN relaxation of the perfect supercell, and band edges in the primitive cell, in our DFT code (190 atoms): 12 s on 32 vCPUs (AMD EPYC)."]}